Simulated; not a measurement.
{"conductor": "Ti (hcp)", "boundary": "(10-12)[1-210] symmetric tilt boundary", "disorientation_deg": 85, "series": ["The resistance of grain boundaries in Ti (hcp): symmetric tilt about [1-210]", "The resistance of grain boundaries in Ti (hcp): twins by 180° about the boundary's normal", "The resistance of the (10-12)[1-210] symmetric tilt boundary in hcp conductors"], "method": "Landauer transmission at zero bias between two semi-infinite perfect crystals, from plane-wave PAW DFT in our DFT code, in r²SCAN, PBEsol and LAK (the meta-GGA of Lebeda, Aschebrock and Kümmel), all on one structure. The junction's potential comes from a slab of 60 atoms, with about 15 Å or more of each crystal, k-points that span 38 Å or more, a Gaussian smearing of 0.1 eV and no search for lower electronic states. Each crystal's potential comes from a bulk run of its own. The plane waves fade out smoothly around 360 eV in r²SCAN, 330 eV in PBEsol and 570 eV in LAK. The conductance per area, G, is averaged over the electrons' energies at 300 K, with the atoms at rest, and is summed over 858 inequivalent k-points in r²SCAN, which the program refined. With G₁ and G₂ the perfect crystals' ballistic conductances, the specific resistance is 1/G − (1/G₁ + 1/G₂)/2, a formula that takes the arriving electrons' directions to be randomised. 1 fΩ m² is 10⁻¹⁵ Ω m². In r²SCAN, PBEsol and LAK we left out the program's second self-consistent run, at 300 K and on refined k-points.", "structure_found_by": "The clean boundary is flat, ordered and at 0 K. 16,466 trials on interatomic potentials, ranked by the learned potential PET-MAD, proposed its forms. r²SCAN relaxed the best in a periodic bicrystal, whose boundaries are about 14 Å apart, and this is the lowest that ended soundly, or the simplest that ties with it. It was then set between two perfect crystals at r²SCAN's lattice, which were held at the offset of that bicrystal's grains, and r²SCAN relaxed the 21 Å between them again, in a slab with about 7 Å or more of each.", "tests": "On 15 ordered grain boundaries in 11 conductors, 25 Å of each crystal in the slab changed the resistance by at most 0.5%. Relaxing a region about 10 Å thicker around each of those boundaries changed its resistance by at most 2%. As a second code, SIESTA with TBtrans repeated 200 of our smaller ordered boundaries in PBEsol, on the same structures and by the same formula. Of those, 95 had a guest, and 183 were drawn at random. It gave no result on 2 more. Our DFT code's whole resistance differed from SIESTA's by a median 1.3%, and by at most 20%.", "lab_check": "This method missed its lab check. As a share of what measured polycrystals show for each boundary crossed, which is itself uncertain by up to twofold, the median resistance of clean coincidence boundaries was about 90% in Al, 20% in Cu and 20% in Ni. Against less certain measurements it was about 50% in Au and 80% in Mo. Aluminium's coherent twin resisted 9 times as much as in its one measurement, in each of two programs. Earlier studies by this method missed too, as real boundaries in bulk metals resisted more than the calculated ones.", "results": {"r²SCAN": {"specific_resistance_fOhm_m2": 0.898, "conductance_per_fOhm_m2": 0.4102, "perfect_crystal's_ballistic_conductance_per_fOhm_m2": 0.649, "percent_of_channels_reflected": 36.8, "program's_estimate_of_the_k_sum's_error_in_the_conductance_percent": 0.5}, "PBEsol": {"specific_resistance_fOhm_m2": 0.891, "conductance_per_fOhm_m2": 0.4197, "perfect_crystal's_ballistic_conductance_per_fOhm_m2": 0.67, "percent_of_channels_reflected": 37.4, "program's_estimate_of_the_k_sum's_error_in_the_conductance_percent": 0.5}, "LAK": {"specific_resistance_fOhm_m2": 0.952, "conductance_per_fOhm_m2": 0.3938, "perfect_crystal's_ballistic_conductance_per_fOhm_m2": 0.63, "percent_of_channels_reflected": 37.5, "program's_estimate_of_the_k_sum's_error_in_the_conductance_percent": 0.5}}, "range_across_methods_as_percent_of_their_mean": 6.7, "resistivity_that_one_such_boundary_across_a_line_every_10_nm_would_add_uOhm_cm": {"r²SCAN": 8.98, "PBEsol": 8.91, "LAK": 9.52}, "copper_calculated_likewise": {"boundary": "Σ5 (210)[001] symmetric tilt boundary", "specific_resistance_fOhm_m2": {"r²SCAN": 0.142, "PBEsol": 0.14, "LAK": 0.146}, "this_boundary's_over_that": {"r²SCAN": 6.3, "PBEsol": 6.4, "LAK": 6.5}}, "the_boundary": {"about": "In r²SCAN, for the clean boundary in the periodic bicrystal. A bond joins atoms within 3.52 Å. An atom is disturbed if its neighbours lie, as a root mean square, over a tenth of the shortest bond from their places in either grain.", "lattice_constants_A": [2.936, 2.936, 4.638], "energy_J_m2": 0.379, "excess_volume_A3_per_A2": -0.05, "repeat's_area_A2": 20.2, "the_boundary's_plane_is": "a mirror", "disturbed_atoms_per_nm2": 9.9, "net_bonds_missing_per_nm2": 0.0, "shortest_distances_A": {"bicrystal": {"Ti–Ti": 2.76}, "bulk": {"Ti–Ti": 2.87}}}, "its_electrons": {"method": "r²SCAN", "percent_reflected_at_0.15_eV_below_the_Fermi_level_at_it_and_0.15_eV_above": [35, 37, 44]}, "structure": {"repeat_in_the_plane_A": [[2.9357, 0.0, 0.0], [0.0, 6.8825, 0.0]], "lower_crystal": {"fills_the_heights_below_A": 3.401, "vectors_A": [[-2.9357, 0.0, 0.0], [0.0, -6.8825, 0.0], [1.4679, 1.8783, 1.7134]], "atoms_A": [["Ti", 0.0, 1.408, 6.542], ["Ti", 1.468, 0.471, 8.826]]}, "atoms_between_A": [["Ti", 0.0, 1.717, 3.687], ["Ti", 1.468, 6.414, 4.825], ["Ti", 1.468, 3.593, 5.394], ["Ti", 0.0, 1.403, 6.553], ["Ti", 0.0, 5.471, 7.102], ["Ti", 1.468, 3.306, 8.243], ["Ti", 1.468, 0.423, 8.822], ["Ti", 0.0, 5.141, 10.026], ["Ti", 0.0, 2.329, 10.481], ["Ti", 1.468, 0.224, 11.632], ["Ti", 1.468, 3.98, 12.246], ["Ti", 0.0, 1.881, 13.654], ["Ti", 0.0, 5.936, 13.654], ["Ti", 1.468, 3.98, 15.063], ["Ti", 1.468, 0.224, 15.677], ["Ti", 0.0, 2.329, 16.828], ["Ti", 0.0, 5.141, 17.283], ["Ti", 1.468, 0.423, 18.487], ["Ti", 1.468, 3.306, 19.066], ["Ti", 0.0, 5.471, 20.207], ["Ti", 0.0, 1.403, 20.756], ["Ti", 1.468, 3.593, 21.915], ["Ti", 1.468, 6.414, 22.484], ["Ti", 0.0, 1.717, 23.622]], "upper_crystal": {"fills_the_heights_above_A": 23.909, "vectors_A": [[2.9357, 0.0, 0.0], [0.0, 6.8825, 0.0], [-1.4679, -1.8783, 1.7134]], "atoms_A": [["Ti", 0.0, 5.475, 20.196], ["Ti", -1.468, 6.412, 22.481]]}}, "run_times": ["r²SCAN relaxation between two leads, in our DFT code (40 atoms): 93 s on 16 vCPUs (Intel Xeon).", "r²SCAN transmission in our DFT code (60 atoms): 327 s on 16 vCPUs (AMD EPYC).", "PBEsol transmission in our DFT code (60 atoms): 464 s on 16 vCPUs (AMD EPYC).", "LAK transmission in our DFT code (60 atoms): 525 s on 16 vCPUs (AMD EPYC)."]}